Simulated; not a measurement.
{"formula": "Zr2N2S", "space_group": "P-3m1", "property": "lattice thermal conductivity", "of": {"temperature_K": 300}, "method": {"name": "the phonons' Boltzmann equation with three-phonon, four-phonon and isotope scattering, and wave-like tunnelling between branches, on forces from r²SCAN", "program": "The DFT code, phono3py 4.13 and FourPhonon 1.3, with our own scripts for the force constants", "known_error": "In our test of r²SCAN near 300 K on 44 crystals that are bonded in three dimensions, it lay typically 13% above single crystals' measured values and 50% above polycrystals', and one in ten was off by a factor of 2."}, "notes": ["The crystal is taken as perfectly ordered, and any mixing of its elements on one kind of site, as in a solid solution, would usually lower the conductivity, and greatly if their masses differ widely.", "The conductivity is a mean over directions, for the perfect lattice as it is at 0 K, whether or not that survives to this temperature.", "The force constants were fitted to the forces in 114 randomly displaced supercells, with Born charges found by perturbation theory with r²SCAN.", "The strongest bonds set the cubic forces' share, which says little of a loosely held atom.", "The carriers' medians are weighted by the heat that each mode carries, and that of the free path needn't be the product of the other two. These medians follow whichever modes still carry the heat, so more scattering can raise them.", "The carriers' speed along a direction is only its part that way, and the figures that name no direction are of the mean.", "Branches are counted from the lowest at each wavevector.", "The phonons' mesh has 2,601 wavevectors, and a listed mode's share of the heat is that of all its equivalent wavevectors together. The modes nearest Γ also stand for the longer waves that the mesh misses, so their shares, and those of the lowest frequencies, depend on the mesh.", "Tunnelling between branches is in the conductivity, and is left out of the shares of the heat and of the medians.", "The grains' walls are taken to scatter every phonon. The values by axis within one grain have the bulk crystal's tunnelling.", "Wavevectors q are in the reciprocal axes of the conventional cell.", "The remaining notes are on the crystal's structure and ground state.", "A real form can lie above another if it is made at high pressure or temperature. DFT can also misrank two forms, as r²SCAN puts rutile above anatase, and hcp Co above bcc."], "structure": {"cell": {"a": 3.618, "c": 6.439}, "sites": [["Zr", "2d", "1/3", "2/3", 0.296], ["N", "2d", "1/3", "2/3", 0.6342], ["S", "1a", 0, 0, 0]], "relaxed_in": "r²SCAN", "starting_structure": "a measured one from the Crystallography Open Database"}, "values": {"conductivity_W_per_m_K": 16, "conductivity_by_axis_W_per_m_K": {"a": 19, "b": 19, "c": 9.1}, "isotopically_pure_conductivity_W_per_m_K": 17, "conductivity_in_100_nm_grains_W_per_m_K": 11, "conductivity_by_axis_within_one_100_nm_grain_W_per_m_K": {"a": 13, "b": 13, "c": 5.5}, "frequency_below_which_heat_is_carried_in_100_nm_grains_cm-1": {"50%": 138, "90%": 267}, "percent_of_heat_by_the_lowest_three_branches_in_100_nm_grains": 68, "lattice_thermal_diffusivity_mm2_per_s": 7.2, "isochoric_heat_capacity_MJ_per_m3_K": 2.22, "heat_carriers": {"median_free_path_nm": 28, "median_speed_km_per_s": 3.3, "median_lifetime_ps": 9.0, "percent_of_heat_capacity_that_carries_half_the_heat": 3.3}, "heat_carriers_along_the_best_direction": {"median_speed_km_per_s": 2.5, "median_lifetime_ps": 8.7, "percent_of_heat_capacity_that_carries_half_the_heat": 2.6}, "heat_carriers_along_the_worst_direction": {"median_speed_km_per_s": 2.4, "median_lifetime_ps": 12, "percent_of_heat_capacity_that_carries_half_the_heat": 0.66}, "frequency_below_which_heat_is_carried_cm-1": {"50%": 114, "90%": 228}, "percent_of_heat_by_frequency_cm-1": {"0 to 50": 19, "50 to 100": 25, "100 to 150": 25, "150 to 200": 15, "200 to 250": 8, "250 to 300": 4, "over 300": 4}, "percent_of_heat_by_branch": {"1": 24, "2": 26, "3": 27, "4": 6, "5": 4, "6": 3, "7 to 15": 10}, "modes_that_carry_the_most_heat": [{"branch": 3, "at": "q = (1/17, 0, 0)", "equivalent_wavevectors": 6, "frequency_cm-1": 46, "speed_km_per_s": 7.3, "lifetime_ps": 83, "percent_of_heat": 6.8}, {"branch": 1, "at": "q = (1/17, 0, 0)", "equivalent_wavevectors": 6, "frequency_cm-1": 23, "speed_km_per_s": 3.8, "lifetime_ps": 110, "percent_of_heat": 2.5}, {"branch": 1, "at": "q = (0, 1/17, 1/9)", "equivalent_wavevectors": 6, "frequency_cm-1": 35, "speed_km_per_s": 4.1, "lifetime_ps": 100, "percent_of_heat": 2.4}, {"branch": 3, "at": "q = (0, 0, 1/9)", "equivalent_wavevectors": 2, "frequency_cm-1": 40, "speed_km_per_s": 6.8, "lifetime_ps": 63, "percent_of_heat": 1.5}, {"branch": 2, "at": "q = (1/17, 0, 1/9)", "equivalent_wavevectors": 6, "frequency_cm-1": 35, "speed_km_per_s": 4.1, "lifetime_ps": 60, "percent_of_heat": 1.3}, {"branch": 3, "at": "q = (1/17, 1/17, 0)", "equivalent_wavevectors": 6, "frequency_cm-1": 78, "speed_km_per_s": 6.9, "lifetime_ps": 23, "percent_of_heat": 1.3}, {"branch": 3, "at": "q = (1/17, 1/17, 1/9)", "equivalent_wavevectors": 12, "frequency_cm-1": 86, "speed_km_per_s": 6.5, "lifetime_ps": 14, "percent_of_heat": 1.2}, {"branch": 3, "at": "q = (1/17, 0, 1/9)", "equivalent_wavevectors": 6, "frequency_cm-1": 63, "speed_km_per_s": 7.0, "lifetime_ps": 16, "percent_of_heat": 1.1}], "heat_capacity_weighted_anharmonic_linewidth_percent_of_frequency": 0.93, "cubic_forces_at_classical_thermal_displacements_percent_of_harmonic": 13, "four_phonon_percent_of_heat_carrying_phonons_scattering": 5, "tunnelling_percent_of_conductivity": 1}, "ground_state": {"method": "r²SCAN", "program": "dft", "energy_above_hull_meV_per_atom": 11, "magnetic_order": "none"}, "notes_on_the_results": {"notes": ["The conductivity would be 7% higher without four-phonon scattering, and 3% lower in the relaxation-time approximation.", "Our own correction for the longest sound waves, which phono3py's mesh samples poorly, gives 8% of the conductivity.", "By the fitted force constants, the lowest optical mode at Γ is 163 cm⁻¹, moving the atoms mostly perpendicular to c, with 97% of its kinetic energy on Zr; and the lowest mode of the waves that double the cell, at A, is 79 cm⁻¹, moving the atoms mostly perpendicular to c, with 89% of its kinetic energy on Zr and 11% on N.", "A separate calculation of its harmonic spectrum, by frozen waves, found no imaginary mode at its own wavevectors.", "The remaining notes are on the crystal's structure and ground state.", "The crystal lies 11 meV per atom above another structure of this formula, a measured one (COD 4124514) in space group P6_3/mmc.", "At its size, the gap in r²SCAN is typically 20 to 40% too narrow, by our tests, and can be under half the real one."]}, "run_times": {"this_property": ["Drawing of randomly displaced supercells: 1 s on 4 vCPUs (AMD EPYC).", "r²SCAN single point, 114 runs: from 10 s (20 atoms, 20 k-points) to 24 s (30 atoms, 18 k-points) on 4 vCPUs (AMD EPYC), summing to 30 min.", "r²SCAN single point, 4 runs (30 atoms): from 14 s (36 k-points) to 18 s (48 k-points) on 16 vCPUs (AMD EPYC), summing to 64 s.", "r²SCAN DFPT permittivity and Born charges with their ground state (5 atoms, 243 k-points, further k-points of its own for the field's response): 18 s on 4 vCPUs (AMD EPYC).", "phono3py and FourPhonon, phonon Boltzmann transport with three-phonon scattering and randomly sampled four-phonon processes, after a fit of force constants to given forces (5 atoms, 2,601 three-phonon q-points): 3.3 min on 16 vCPUs (AMD EPYC).", "Together these used 3.2 vCPU-hours."]}}